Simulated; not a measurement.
{"defect": "a vacancy of Si", "place": "6.8 Å into the 4H-SiC from interface 1, 4H-SiC(11-20) under SiO₂", "stack": "SiO₂ on 4H-SiC(11-20)", "series": ["the Si vacancy in a stack of SiO₂ on 4H-SiC(11-20), by its depth at interface 1, 4H-SiC(11-20) under SiO₂"], "model": "The clean cell has 247 atoms and is 10.7 × 10.1 Å in the plane. It repeats 15 Å of 4H-SiC and 11 Å of amorphous SiO₂, with no vacuum. In the plane the 4H-SiC has r²SCAN's lattice constant (a = 3.078 Å). The film is one small, fully bonded network of about 2.2 g/cm³, which stands in for the glass. Interface 1 has seven Si–O, four C–Si and three C–O bonds to the film. Interface 2 has seven Si–O, five C–Si and two C–O bonds to the film. The cell is one of 48 networks that were annealed by switching bonds under a model of springs, with four H atoms on chosen sorts of site. The learned potential PET-MAD relaxed the lowest, and r²SCAN chose among eight for a low energy, a clean gap, a small field in the channel and a usual density. The cell was aged until 47 anneals and pushes with PET-MAD proposed nothing that r²SCAN put 0.01 eV lower. r²SCAN then relaxed its atoms and its period. A real interface has many local structures, and this is only one.", "method": "Plane-wave PAW DFT in our DFT code, with waves that fade out about a cutoff of 510 eV and end at 561, the one k-point (¼, ¼, ¼) and 0.01 eV of Gaussian smearing. The meta-GGA r²SCAN and the screened hybrid HSE06 each relaxed all the atoms, at a fixed lattice. The learned potential PET-MAD, which knows no charge, relaxed 78 starts near this site and proposed 18 forms. Rough neutral single points, and then the relaxed states' orbitals, suggested which charges could be stable with the Fermi level between about -0.2 and 3.4 eV on HSE06's scale below. No charge past ±4 was tried, nor past ±2 in a cell that differs from the clean one only by an O atom or an added H. r²SCAN relaxed the likeliest forms, and some that were built by rule, with the charge +4, +2, +1, 0, −1, −2, −3 or −4. In each charge that it held, it also relaxed any new form among the lowest two that another learned potential found from those forms and 32 or more distortions. That search had two rounds, whose starts and forms are counted together, repeats included. The second had more and other distortions, and handed up to twice as many forms to r²SCAN. HSE06 relaxed the lowest of them and further starts, with the charge +2, +1, 0, −1, −2, −3 or −4. Each charge's lowest state was then solved again, in every functional, with a free spin and a search for lower electronic states. A charge counts only if it stays at the defect. Its periodic images are removed by this study's own solution of Komsa and Pasquarello's model, with a Gaussian charge and a fitted dipole between layers of calculated permittivity, lined up at the far atoms. As a check, HSE06 relaxed each state again in a cell of twice the area, without that search. A layer's band edges are calculated apart, in the same functional on a k-mesh, and lined up by the potential at its inner atoms. They are the bulk material's, and lack a thin layer's confinement, though a monolayer's are those of the lone sheet. A crystal's have r²SCAN's shift from spin–orbit coupling, which nothing else has, and a glass's lie in the tails of its bands. No energy has vibrations or temperature.", "known_errors": "Against 10 measured levels of dangling bonds at Si and SiC under SiO₂, HSE06 was 0.58 eV off on average (28% of the gap). That failed our check, as it did no better between like cases than predicting no change. On Si its +1/0 levels were on average 0.31 eV too low (28%), and its 0/−1 levels 0.13 eV too high (12%). On SiC those of a C adatom over a second-layer C, which may not be the measured centre, were 2.01 eV too high (62%). On the hollow site, which was tried afterwards, its +1/0 level was 0.43 eV too low (13%), and its 0/−1 level 0.92 eV too high (28%). Against 46 measured levels of main-group defects in bulk crystals, placed in the middle of such stacks' channels, HSE06 gave a value for 43, and was 0.13 eV off on average (7% of the gap). That missed our marks, but beat predicting no change between like cases. Against 24 measured levels of transition metals placed likewise, HSE06 was 0.18 eV off on average (13% of the gap). That passed our check. Against 9 measured levels in insulators, which are less surely assigned, HSE06 gave a value for 7, and was 0.54 eV off on average (8% of the insulator's calculated gap), mostly too low. That missed our marks, but beat predicting no change between like cases. Against 36 measured valence offsets at insulators, HSE06 was 0.73 eV off on average (36% of their size), mostly too low. That missed our marks, but beat predicting no change between like cases. HSE06's isotropic hyperfine couplings were a median of 22% from 9 measured ones. That missed our marks, but beat predicting no change between like cases. A 4×4 k-mesh moved r²SCAN's formation energies of seven defects by up to 0.03 eV (about 1%) in a stack on Si that is 12 Å wide, and a Si vacancy's by 0.18 eV (about 5%) in one of 11 Å. The search for forms had one round unless the method says two, and it can miss a lower one, above all in a glass. After one round, a harder search put some charge over 0.1 eV lower in r²SCAN in 18 of 70 random defects, by 0.55 eV on average (19% of those formation energies) and up to 1.3. After two, a third round did so in 8 of 50 others, by 0.47 eV on average (23% of those formation energies) and up to 1.0. A state with fewer than two unpaired electrons had our DFT code's light search for lower electronic states, and its standard one lowered none of 180 such states. In 139 defects, VASP's r²SCAN levels on the same structures differed by 0.02 eV on average (0.8% of the first layer's HSE06 gap).", "notes": ["In HSE06's charge +2, +1 and 0 a neighbouring C has moved into the vacant site and left its own, which makes another defect. So a level between such a charge and another joins two different defects.", "At a level outside the gap of 4H-SiC, one of the two charges would in time give its carrier to those bands. It stays at the defect here, since this thin cell's gap is wider or its own atoms hold it."], "conventions": "Edges, levels and orbitals count from each functional's own valence edge of 4H-SiC, where that layer comes nearest to the defect. A formation energy has the Fermi level there, and exchanges atoms with Si. A solid element has its r²SCAN structure, a dense k-mesh, and no spin unless it's Cr, Mn, Fe, Co or Ni. Atoms keep their numbers in the clean stack. The near atoms' places count from the defect's centre, with z across the layers. Each is at its periodic image nearest that, so a bond may cross the cell's edge. An IAO charge is an atom's charge in our DFT code's intrinsic atomic orbitals. A distortion includes any shift of whole layers against each other, which so small a cell can exaggerate.", "the_site_in_the_clean_stack_in_HSE06": {"atoms": [{"atom": "Si87", "bonds_angstrom": ["C 1.879", "C 1.883", "C 1.883", "C 1.895"], "bond_angles_degrees": [109.0, 109.3, 109.4, 109.5, 109.5, 110.2], "iao_charge": 1.06}], "distances_between_its_neighbours_angstrom": [3.06, 3.07, 3.08, 3.08, 3.08, 3.1]}, "band_edges_eV": {"HSE06": {"4H-SiC": {"valence": 0.0, "conduction": 3.13}, "amorphous SiO₂": {"valence": -2.38, "conduction": 5.09}}, "HISS": {"4H-SiC": {"valence": 0.0, "conduction": 3.67}, "amorphous SiO₂": {"valence": -2.7, "conduction": 5.84}}, "TASK": {"4H-SiC": {"valence": 0.0, "conduction": 2.96}, "amorphous SiO₂": {"valence": -2.2, "conduction": 6.3}}, "r²SCAN": {"4H-SiC": {"valence": 0.0, "conduction": 2.6}, "amorphous SiO₂": {"valence": -1.98, "conduction": 4.39}}, "G₀W₀ from HSE06, in the bulk crystal, on HSE06's scale, with no like correction to the defect's levels": {"known_error": "G₀W₀'s edges aren't shown to be better than the hybrids'. It has no vertex terms or vibrations, its gap of Si is 1.41 eV, or 26% over the 1.12 measured at room temperature, and a start from r²SCAN made seven crystals' gaps 6 to 15% narrower.", "4H-SiC": {"valence": -0.68, "conduction": 3.01}}}, "lowest held charges as the Fermi level rises through the gap of 4H-SiC": {"HSE06": ["+2", "+1", "0", "−1", "−2", "−3"], "HISS": ["+2", "+1", "−1", "−2", "−3"], "TASK": ["+2", "+1", "−1", "−2", "−3"], "r²SCAN": ["+2", "+1", "−1", "−2", "−3"]}, "charge_transition_levels": [{"charges": "+2/+1", "eV": {"HSE06": 1.2, "HISS": 1.38, "TASK": 0.96, "r²SCAN": 0.82}, "against 4H-SiC": {"in the gap": ["HSE06", "HISS", "TASK", "r²SCAN"]}, "in_HSE06": {"both_charges_can_be_the_lowest": true, "mass_weighted_distortion_angstrom_root_u": 0.7, "from the edges of 4H-SiC, eV": {"over_valence": 1.2, "under_conduction": 1.93}, "from the edges of amorphous SiO₂, eV": {"over_valence": 3.58, "under_conduction": 3.89}, "at the fixed atoms of charge +2": {"vertical_level_eV": 1.56, "relaxation_energy_eV": 0.35}, "at the fixed atoms of charge +1": {"vertical_level_eV": 0.83, "relaxation_energy_eV": 0.37}, "eV in a cell of twice the area": 1.21}}, {"charges": "+1/0", "eV": {"HSE06": 2.12, "HISS": 2.41, "TASK": 1.97, "r²SCAN": 1.73}, "against 4H-SiC": {"in the gap": ["HSE06", "HISS", "TASK", "r²SCAN"]}, "in_HSE06": {"both_charges_can_be_the_lowest": true, "mass_weighted_distortion_angstrom_root_u": 10.5, "note": "The two charges differ in their bonds, so the distortion and any relaxation energy include that rebonding, which may have a barrier.", "from the edges of 4H-SiC, eV": {"over_valence": 2.12, "under_conduction": 1.01}, "from the edges of amorphous SiO₂, eV": {"over_valence": 4.5, "under_conduction": 2.97}, "at the fixed atoms of charge +1": {"vertical_level_eV": 2.71, "relaxation_energy_eV": 0.59}, "at the fixed atoms of charge 0": {"vertical_level_eV": 1.48, "relaxation_energy_eV": 0.65}, "eV in a cell of twice the area": 2.14}}, {"charges": "+1/−1", "eV": {"HSE06": 2.13, "HISS": 2.28, "TASK": 1.4, "r²SCAN": 1.47}, "against 4H-SiC": {"in the gap": ["HSE06", "HISS", "TASK", "r²SCAN"]}}, {"charges": "0/−1", "eV": {"HSE06": 2.14, "HISS": 2.15, "TASK": 0.83, "r²SCAN": 1.21}, "against 4H-SiC": {"in the gap": ["HSE06", "HISS", "TASK", "r²SCAN"]}, "in_HSE06": {"both_charges_can_be_the_lowest": true, "mass_weighted_distortion_angstrom_root_u": 9.4, "note": "The two charges differ in their bonds, so the distortion and any relaxation energy include that rebonding, which may have a barrier.", "from the edges of 4H-SiC, eV": {"over_valence": 2.14, "under_conduction": 0.99}, "from the edges of amorphous SiO₂, eV": {"over_valence": 4.52, "under_conduction": 2.95}, "at the fixed atoms of charge 0": {"vertical_level_eV": 3.08, "relaxation_energy_eV": 0.94}, "at the fixed atoms of charge −1": {"vertical_level_eV": 1.08, "relaxation_energy_eV": 1.07}, "eV in a cell of twice the area": 2.14}}, {"charges": "−1/−2", "eV": {"HSE06": 2.51, "HISS": 2.95, "TASK": 2.05, "r²SCAN": 2.1}, "against 4H-SiC": {"in the gap": ["HSE06", "HISS", "TASK", "r²SCAN"]}, "in_HSE06": {"both_charges_can_be_the_lowest": true, "mass_weighted_distortion_angstrom_root_u": 0.9, "from the edges of 4H-SiC, eV": {"over_valence": 2.51, "under_conduction": 0.63}, "from the edges of amorphous SiO₂, eV": {"over_valence": 4.89, "under_conduction": 2.59}, "at the fixed atoms of charge −1": {"vertical_level_eV": 2.9, "relaxation_energy_eV": 0.39}, "at the fixed atoms of charge −2": {"vertical_level_eV": 2.15, "relaxation_energy_eV": 0.36}, "eV in a cell of twice the area": 2.55}}, {"charges": "−2/−3", "eV": {"HSE06": 2.86, "HISS": 3.3, "TASK": 2.52, "r²SCAN": 2.5}, "against 4H-SiC": {"in the gap": ["HSE06", "HISS", "TASK", "r²SCAN"]}, "in_HSE06": {"both_charges_can_be_the_lowest": true, "mass_weighted_distortion_angstrom_root_u": 0.9, "from the edges of 4H-SiC, eV": {"over_valence": 2.86, "under_conduction": 0.27}, "from the edges of amorphous SiO₂, eV": {"over_valence": 5.24, "under_conduction": 2.23}, "at the fixed atoms of charge −2": {"vertical_level_eV": 3.21, "relaxation_energy_eV": 0.35}, "at the fixed atoms of charge −3": {"vertical_level_eV": 2.5, "relaxation_energy_eV": 0.36}, "eV in a cell of twice the area": 2.86}}, {"charges": "−3/−4", "eV": {"HSE06": 3.33, "HISS": 3.83, "TASK": 2.98, "r²SCAN": 2.94}, "against 4H-SiC": {"over the conduction edge": ["HSE06", "HISS", "TASK", "r²SCAN"]}, "in_HSE06": {"both_charges_can_be_the_lowest": true, "mass_weighted_distortion_angstrom_root_u": 0.9, "from the edges of 4H-SiC, eV": {"over_valence": 3.33, "under_conduction": -0.19}, "from the edges of amorphous SiO₂, eV": {"over_valence": 5.71, "under_conduction": 1.76}, "at the fixed atoms of charge −3": {"vertical_level_eV": 3.75, "relaxation_energy_eV": 0.42}, "at the fixed atoms of charge −4": {"vertical_level_eV": 2.95, "relaxation_energy_eV": 0.38}, "eV in a cell of twice the area": 3.31}}], "U = E(q+1) + E(q−1) − 2E(q), in eV, by q": {"+1": {"HSE06": 0.92, "HISS": 1.03, "TASK": 1.01, "r²SCAN": 0.91}, "0": {"HSE06": 0.02, "HISS": -0.25, "TASK": -1.13, "r²SCAN": -0.52}, "−1": {"HSE06": 0.36, "HISS": 0.8, "TASK": 1.21, "r²SCAN": 0.89}, "−2": {"HSE06": 0.36, "HISS": 0.36, "TASK": 0.48, "r²SCAN": 0.39}, "−3": {"HSE06": 0.47, "HISS": 0.53, "TASK": 0.46, "r²SCAN": 0.44}}, "charge_states": [{"charge": "+2", "formation_energy_eV": {"HSE06": 3.99, "HISS": 4.05, "r²SCAN": 4.76}, "in_HSE06": {"net_spin_moment_mu_B": 0, "atoms": [{"atom": "C74", "bonds_angstrom": {"C88": 1.512, "Si55": 1.952, "Si67": 1.969, "Si73": 1.979}, "bond_angles_degrees": [101.8, 102.7, 103.2, 103.5, 120.9, 122.0], "iao_charge": -0.72, "iao_charge_in_the_clean_stack": -1.06}, {"atom": "C94", "bonds_angstrom": {"C88": 1.524, "Si75": 1.955, "Si107": 1.959, "Si93": 1.972}, "bond_angles_degrees": [100.8, 101.9, 103.7, 104.0, 121.8, 121.8], "iao_charge": -0.73, "iao_charge_in_the_clean_stack": -1.06}, {"atom": "C106", "bonds_angstrom": {"C88": 1.511, "Si119": 1.957, "Si99": 1.965, "Si105": 1.975}, "bond_angles_degrees": [101.9, 103.1, 103.4, 103.9, 120.6, 121.2], "iao_charge": -0.72, "iao_charge_in_the_clean_stack": -1.06}, {"atom": "C88", "bonds_angstrom": {"C106": 1.511, "C74": 1.512, "C94": 1.524}, "bond_angles_degrees": [119.1, 119.4, 119.6], "iao_charge": 0.17, "iao_charge_in_the_clean_stack": -1.07}, {"atom": "Si77", "bonds_angstrom": {"C78": 1.849, "C56": 1.854, "C68": 1.861}, "bond_angles_degrees": [109.8, 112.1, 112.2], "iao_charge": 0.88, "iao_charge_in_the_clean_stack": 1.07}, {"atom": "Si95", "bonds_angstrom": {"C96": 1.85, "C76": 1.855, "C108": 1.857}, "bond_angles_degrees": [108.7, 112.3, 112.9], "iao_charge": 0.88, "iao_charge_in_the_clean_stack": 1.07}, {"atom": "Si109", "bonds_angstrom": {"C110": 1.855, "C120": 1.864, "C100": 1.868}, "bond_angles_degrees": [110.1, 111.2, 111.9], "iao_charge": 0.86, "iao_charge_in_the_clean_stack": 1.07}], "distances_across_the_defect_angstrom": {"C106–C88": 1.51, "C74–C88": 1.51, "C94–C88": 1.52, "C74–C106": 2.61, "C74–C94": 2.62, "C94–C106": 2.62}, "new_bonds_angstrom": {"C74–C88": 1.51, "C88–C94": 1.52, "C88–C106": 1.51}, "broken_bonds_angstrom": {"Si77–C88": 3.55, "C88–Si95": 3.56, "C88–Si109": 3.52}, "largest_move_of_a_host_atom_angstrom": {"within 5 Å": 2.38, "beyond": 0.08}, "localised_orbitals": [{"eV": 1.48, "spin": "both", "filling": 0.0, "share_on_the_near_atoms": 0.76, "largest_shares": {"C88": 0.32, "C74": 0.06, "C106": 0.06, "C94": 0.06}}, {"eV": 2.23, "spin": "both", "filling": 0.0, "share_on_the_near_atoms": 0.53, "largest_shares": {"Si95": 0.24, "Si77": 0.17, "Si109": 0.08, "C108": 0.05}}, {"eV": 2.39, "spin": "both", "filling": 0.0, "share_on_the_near_atoms": 0.55, "largest_shares": {"Si109": 0.23, "Si77": 0.15, "Si95": 0.09, "C56": 0.05}}], "included_correction_for_periodic_images_eV": 0.29, "near_atoms_angstrom": {"C88": [-0.01, -0.49, 0.0], "C94": [1.51, -0.61, -0.01], "C106": [-0.77, -0.61, 1.3], "C74": [-0.77, -0.61, -1.3], "Si119": [0.04, -0.01, 2.98], "Si55": [0.02, -0.01, -2.99], "Si75": [2.58, -0.01, -1.53], "Si107": [2.59, -0.01, 1.51], "Si99": [-2.64, -0.02, 1.46], "Si67": [-2.64, -0.02, -1.48], "Si93": [1.73, -2.57, -0.01], "Si109": [-0.88, 2.57, 1.5], "Si105": [-0.9, -2.57, 1.51], "Si73": [-0.9, -2.57, -1.52], "Si95": [1.79, 2.58, -0.01], "Si77": [-0.91, 2.58, -1.56], "C120": [0.04, 1.89, 2.97], "C100": [-2.62, 1.88, 1.46], "C56": [0.01, 1.88, -3.02], "C76": [2.62, 1.89, -1.52], "C108": [2.63, 1.89, 1.5], "C68": [-2.63, 1.88, -1.52], "C126": [1.79, -0.64, 3.05], "C96": [1.74, 4.43, -0.02], "C110": [-0.9, 4.42, 1.5], "C78": [-0.9, 4.42, -1.55]}}, "change of HSE06's formation energy in a cell of twice the area, eV": -0.01, "higher_forms_without_the_electronic_search": {"r²SCAN": [{"eV_higher": 0.05, "net_spin_moment_mu_B": 0, "new_bonds_angstrom": {"C74–C88": 1.54, "C74–C94": 1.52, "C74–C106": 1.52}, "broken_bonds_angstrom": {"Si55–C74": 3.52, "Si67–C74": 3.56, "Si73–C74": 3.59}}]}}, {"charge": "+1", "formation_energy_eV": {"HSE06": 5.2, "HISS": 5.42, "r²SCAN": 5.58}, "in_HSE06": {"net_spin_moment_mu_B": 1, "atoms": [{"atom": "C74", "bonds_angstrom": {"C88": 1.561, "Si73": 1.916, "Si55": 1.917, "Si67": 1.934}, "bond_angles_degrees": [102.6, 103.2, 104.9, 105.3, 119.0, 120.2], "iao_charge": -0.75, "iao_charge_in_the_clean_stack": -1.06}, {"atom": "C94", "bonds_angstrom": {"C88": 1.572, "Si93": 1.911, "Si75": 1.922, "Si107": 1.926}, "bond_angles_degrees": [101.7, 102.2, 105.4, 105.8, 120.0, 120.2], "iao_charge": -0.75, "iao_charge_in_the_clean_stack": -1.06}, {"atom": "C106", "bonds_angstrom": {"C88": 1.56, "Si105": 1.912, "Si119": 1.922, "Si99": 1.931}, "bond_angles_degrees": [102.8, 103.9, 104.9, 105.7, 118.7, 119.4], "iao_charge": -0.75, "iao_charge_in_the_clean_stack": -1.06}, {"atom": "C88", "bonds_angstrom": {"C106": 1.56, "C74": 1.561, "C94": 1.572}, "bond_angles_degrees": [118.4, 118.9, 119.1], "iao_charge": -0.05, "iao_charge_in_the_clean_stack": -1.07}, {"atom": "Si77", "bonds_angstrom": {"C78": 1.85, "C56": 1.861, "C68": 1.865}, "bond_angles_degrees": [109.3, 111.4, 111.8], "iao_charge": 0.88, "iao_charge_in_the_clean_stack": 1.07}, {"atom": "Si95", "bonds_angstrom": {"C96": 1.849, "C76": 1.858, "C108": 1.86}, "bond_angles_degrees": [108.5, 112.0, 112.6], "iao_charge": 0.89, "iao_charge_in_the_clean_stack": 1.07}, {"atom": "Si109", "bonds_angstrom": {"C110": 1.855, "C120": 1.87, "C100": 1.871}, "bond_angles_degrees": [109.7, 110.9, 111.4], "iao_charge": 0.86, "iao_charge_in_the_clean_stack": 1.07}], "distances_across_the_defect_angstrom": {"C106–C88": 1.56, "C74–C88": 1.56, "C94–C88": 1.57, "C74–C106": 2.68, "C74–C94": 2.7, "C94–C106": 2.7}, "new_bonds_angstrom": {"C74–C88": 1.56, "C88–C94": 1.57, "C88–C106": 1.56}, "broken_bonds_angstrom": {"Si77–C88": 3.52, "C88–Si95": 3.53, "C88–Si109": 3.49}, "largest_move_of_a_host_atom_angstrom": {"within 5 Å": 2.35, "beyond": 0.08}, "hirshfeld_spins": {"C88": 0.46}, "hyperfine_couplings_MHz": [{"atom": "C88", "isotope": "C-13", "isotropic": 115.0, "principal_values": [53.7, 53.7, 237.8]}, {"atom": "Si105", "isotope": "Si-29", "isotropic": -68.8, "principal_values": [-78.7, -64.3, -63.3]}, {"atom": "Si73", "isotope": "Si-29", "isotropic": -66.8, "principal_values": [-76.8, -62.3, -61.3]}, {"atom": "C94", "isotope": "C-13", "isotropic": -21.6, "principal_values": [-24.9, -22.9, -17.1]}], "localised_orbitals": [{"eV": 0.93, "spin": "up", "filling": 1.0, "share_on_the_near_atoms": 0.78, "largest_shares": {"C88": 0.35, "C106": 0.06, "C74": 0.06, "C94": 0.06}}, {"eV": 2.59, "spin": "up", "filling": 0.0, "share_on_the_near_atoms": 0.53, "largest_shares": {"Si95": 0.24, "Si77": 0.16, "Si109": 0.08, "C68": 0.05}}, {"eV": 2.61, "spin": "down", "filling": 0.0, "share_on_the_near_atoms": 0.53, "largest_shares": {"Si95": 0.24, "Si77": 0.16, "Si109": 0.08, "C108": 0.05}}, {"eV": 2.68, "spin": "down", "filling": 0.0, "share_on_the_near_atoms": 0.66, "largest_shares": {"C88": 0.27}}], "included_correction_for_periodic_images_eV": 0.07, "near_atoms_angstrom": {"C88": [-0.01, -0.46, 0.0], "C94": [1.55, -0.63, -0.01], "C74": [-0.79, -0.63, -1.34], "C106": [-0.79, -0.64, 1.34], "Si119": [0.02, -0.01, 2.97], "Si55": [0.01, -0.02, -2.97], "Si75": [2.58, -0.01, -1.5], "Si107": [2.59, -0.01, 1.49], "Si99": [-2.61, -0.02, 1.47], "Si67": [-2.62, -0.02, -1.49], "Si93": [1.73, -2.54, -0.01], "Si73": [-0.9, -2.54, -1.52], "Si105": [-0.9, -2.54, 1.52], "Si109": [-0.88, 2.57, 1.48], "Si77": [-0.9, 2.57, -1.54], "Si95": [1.79, 2.58, -0.01], "C120": [0.04, 1.89, 2.96], "C100": [-2.62, 1.88, 1.45], "C56": [0.01, 1.89, -3.01], "C76": [2.62, 1.89, -1.52], "C108": [2.63, 1.89, 1.5], "C68": [-2.63, 1.88, -1.52], "C126": [1.78, -0.64, 3.04], "C110": [-0.9, 4.42, 1.5], "C96": [1.75, 4.42, -0.02], "C78": [-0.9, 4.42, -1.55]}}, "change of HSE06's formation energy in a cell of twice the area, eV": 0.0, "higher_forms_without_the_electronic_search": {"HSE06": [{"eV_higher": 0.1, "net_spin_moment_mu_B": 1, "new_bonds_angstrom": {"C74–C94": 1.56, "C88–C94": 1.58, "C94–C106": 1.56}, "broken_bonds_angstrom": {"Si75–C94": 3.49, "Si93–C94": 3.55, "C94–Si107": 3.5}}], "r²SCAN": [{"eV_higher": 0.1, "net_spin_moment_mu_B": 1, "new_bonds_angstrom": {"C74–C94": 1.57, "C88–C94": 1.59, "C94–C106": 1.58}, "broken_bonds_angstrom": {"Si75–C94": 3.49, "Si93–C94": 3.53, "C94–Si107": 3.5}}]}}, {"charge": "0", "formation_energy_eV": {"HSE06": 7.32, "HISS": 7.83, "r²SCAN": 7.31}, "in_HSE06": {"net_spin_moment_mu_B": 2, "atoms": [{"atom": "C74", "bonds_angstrom": {"C94": 1.559, "Si55": 1.906, "Si67": 1.907, "Si73": 1.946}, "bond_angles_degrees": [102.6, 103.5, 105.4, 105.7, 117.7, 120.5], "iao_charge": -0.75, "iao_charge_in_the_clean_stack": -1.06}, {"atom": "C94", "bonds_angstrom": {"C74": 1.559, "C106": 1.561, "C88": 1.579}, "bond_angles_degrees": [117.8, 118.9, 119.2], "iao_charge": -0.04, "iao_charge_in_the_clean_stack": -1.06}, {"atom": "C106", "bonds_angstrom": {"C94": 1.561, "Si99": 1.904, "Si119": 1.914, "Si105": 1.941}, "bond_angles_degrees": [102.1, 104.0, 105.2, 106.3, 117.8, 120.0], "iao_charge": -0.75, "iao_charge_in_the_clean_stack": -1.06}, {"atom": "C88", "bonds_angstrom": {"C94": 1.579, "Si109": 1.903, "Si77": 1.908, "Si95": 1.969}, "bond_angles_degrees": [103.3, 104.0, 105.7, 108.6, 108.8, 125.0], "iao_charge": -0.76, "iao_charge_in_the_clean_stack": -1.07}, {"atom": "Si93", "bonds_angstrom": {"C84": 1.87, "C80": 1.872, "C112": 1.881}, "bond_angles_degrees": [108.4, 109.8, 112.7], "iao_charge": 0.72, "iao_charge_in_the_clean_stack": 1.07}, {"atom": "Si75", "bonds_angstrom": {"C66": 1.881, "C76": 1.912, "C62": 1.931}, "bond_angles_degrees": [103.0, 105.4, 109.8], "iao_charge": 0.77, "iao_charge_in_the_clean_stack": 1.06}, {"atom": "Si107", "bonds_angstrom": {"C98": 1.878, "C108": 1.886, "C126": 1.918}, "bond_angles_degrees": [104.7, 105.0, 111.8], "iao_charge": 0.78, "iao_charge_in_the_clean_stack": 1.06}], "distances_across_the_defect_angstrom": {"C74–C94": 1.56, "C94–C106": 1.56, "C94–C88": 1.58, "C74–C106": 2.67, "C74–C88": 2.7, "C106–C88": 2.71}, "new_bonds_angstrom": {"C74–C94": 1.56, "C88–C94": 1.58, "C94–C106": 1.56}, "broken_bonds_angstrom": {"Si75–C94": 3.38, "Si93–C94": 3.51, "C94–Si107": 3.43}, "largest_move_of_a_host_atom_angstrom": {"within 5 Å": 2.33, "beyond": 0.1}, "hirshfeld_spins": {"C94": 0.48, "Si93": 0.33, "Si107": 0.13, "Si75": 0.11}, "hyperfine_couplings_MHz": [{"atom": "Si93", "isotope": "Si-29", "isotropic": -211.5, "principal_values": [-261.9, -186.6, -186.1]}, {"atom": "C94", "isotope": "C-13", "isotropic": 63.2, "principal_values": [31.2, 31.5, 126.8]}, {"atom": "Si107", "isotope": "Si-29", "isotropic": -63.4, "principal_values": [-76.0, -57.8, -56.4]}, {"atom": "Si75", "isotope": "Si-29", "isotropic": -9.3, "principal_values": [-15.9, -7.3, -4.8]}], "localised_orbitals": [{"eV": 1.32, "spin": "up", "filling": 1.0, "share_on_the_near_atoms": 0.77, "largest_shares": {"C94": 0.35, "C74": 0.07, "C106": 0.07, "C88": 0.06}}, {"eV": 1.64, "spin": "up", "filling": 1.0, "share_on_the_near_atoms": 0.55, "largest_shares": {"Si93": 0.28, "Si107": 0.11, "Si75": 0.1, "C80": 0.05}}, {"eV": 2.98, "spin": "down", "filling": 0.0, "share_on_the_near_atoms": 0.52, "largest_shares": {"Si93": 0.21, "Si107": 0.09, "Si75": 0.08, "C94": 0.04}}, {"eV": 3.29, "spin": "down", "filling": 0.0, "share_on_the_near_atoms": 0.69, "largest_shares": {"C94": 0.28, "Si93": 0.05}}], "included_correction_for_periodic_images_eV": 0.0, "near_atoms_angstrom": {"C94": [-0.43, 0.13, -0.01], "C106": [-0.85, -0.54, 1.33], "C88": [-0.09, 1.68, -0.02], "C74": [-0.86, -0.55, -1.34], "Si119": [0.03, 0.02, 2.94], "Si55": [0.01, 0.01, -2.95], "Si95": [1.73, 2.43, -0.01], "Si75": [2.68, -0.04, -1.33], "Si105": [-0.89, -2.48, 1.47], "Si73": [-0.89, -2.49, -1.49], "Si107": [2.72, 0.02, 1.35], "Si109": [-0.9, 2.49, 1.5], "Si99": [-2.67, 0.0, 1.49], "Si77": [-0.91, 2.48, -1.54], "Si67": [-2.68, 0.0, -1.52], "Si93": [1.79, -2.58, -0.05], "C126": [1.79, -0.63, 2.9], "C62": [1.77, -0.65, -2.92], "C76": [2.66, 1.87, -1.52], "C112": [0.87, -3.15, 1.49], "C108": [2.68, 1.9, 1.51], "C80": [0.86, -3.18, -1.56], "C66": [4.45, -0.67, -1.49], "C98": [4.46, -0.66, 1.52], "C84": [3.56, -3.2, 0.0]}}, "change of HSE06's formation energy in a cell of twice the area, eV": 0.01, "higher_forms_without_the_electronic_search": {"HSE06": [{"eV_higher": 0.04, "net_spin_moment_mu_B": 2, "new_bonds_angstrom": {"C74–C88": 1.56, "C88–C94": 1.57, "C88–C106": 1.56}, "broken_bonds_angstrom": {"Si77–C88": 3.48, "C88–Si95": 3.51, "C88–Si109": 3.35}}], "r²SCAN": [{"eV_higher": 0.03, "net_spin_moment_mu_B": 2, "new_bonds_angstrom": {"C74–C88": 1.58, "C88–C94": 1.58, "C88–C106": 1.57}, "broken_bonds_angstrom": {"Si77–C88": 3.51, "C88–Si95": 3.47, "C88–Si109": 3.34}}, {"eV_higher": 0.07, "net_spin_moment_mu_B": 2, "new_bonds_angstrom": {"C74–C88": 1.58, "C74–C94": 1.58, "C74–C106": 1.57}, "broken_bonds_angstrom": {"Si55–C74": 3.34, "Si67–C74": 3.5, "Si73–C74": 3.52}}, {"eV_higher": 0.36, "net_spin_moment_mu_B": 2}, {"eV_higher": 0.41, "net_spin_moment_mu_B": 0, "new_bonds_angstrom": {"C74–C88": 1.58, "C88–C94": 1.59, "C88–C106": 1.58}, "broken_bonds_angstrom": {"Si77–C88": 3.55, "C88–Si95": 3.56, "C88–Si109": 3.51}}, {"eV_higher": 0.46, "net_spin_moment_mu_B": 0, "new_bonds_angstrom": {"C74–C94": 1.55, "C88–C94": 1.61, "C94–C106": 1.56}, "broken_bonds_angstrom": {"Si75–C94": 3.39, "Si93–C94": 3.38, "C94–Si107": 3.42}}, {"eV_higher": 0.68, "net_spin_moment_mu_B": 4}, {"eV_higher": 1.42, "net_spin_moment_mu_B": 0}]}}, {"charge": "−1", "formation_energy_eV": {"HSE06": 9.46, "HISS": 9.98, "r²SCAN": 8.52}, "in_HSE06": {"net_spin_moment_mu_B": 3, "atoms": [{"atom": "C74", "bonds_angstrom": {"Si55": 1.827, "Si67": 1.831, "Si73": 1.839}, "bond_angles_degrees": [113.6, 113.7, 113.8], "iao_charge": -0.92, "iao_charge_in_the_clean_stack": -1.06}, {"atom": "C94", "bonds_angstrom": {"Si75": 1.827, "Si107": 1.83, "Si93": 1.838}, "bond_angles_degrees": [113.2, 114.0, 114.4], "iao_charge": -0.92, "iao_charge_in_the_clean_stack": -1.06}, {"atom": "C106", "bonds_angstrom": {"Si119": 1.832, "Si99": 1.832, "Si105": 1.838}, "bond_angles_degrees": [113.4, 114.3, 114.5], "iao_charge": -0.91, "iao_charge_in_the_clean_stack": -1.06}, {"atom": "C88", "bonds_angstrom": {"Si109": 1.827, "Si77": 1.829, "Si95": 1.83}, "bond_angles_degrees": [113.7, 113.7, 114.5], "iao_charge": -0.92, "iao_charge_in_the_clean_stack": -1.07}], "distances_across_the_defect_angstrom": {"C74–C106": 3.31, "C74–C88": 3.32, "C74–C94": 3.32, "C94–C88": 3.33, "C94–C106": 3.33, "C106–C88": 3.35}, "largest_move_of_a_host_atom_angstrom": {"within 5 Å": 0.16, "beyond": 0.02}, "hirshfeld_spins": {"C106": 0.49, "C94": 0.49, "C74": 0.48, "C88": 0.48}, "hyperfine_couplings_MHz": [{"atom": "C74", "isotope": "C-13", "isotropic": 48.1, "principal_values": [30.5, 30.6, 83.3]}, {"atom": "C88", "isotope": "C-13", "isotropic": 47.9, "principal_values": [30.5, 30.5, 82.6]}, {"atom": "C106", "isotope": "C-13", "isotropic": 46.5, "principal_values": [28.5, 28.6, 82.4]}, {"atom": "C94", "isotope": "C-13", "isotropic": 46.7, "principal_values": [28.9, 28.9, 82.2]}], "localised_orbitals": [{"eV": 0.48, "spin": "up", "filling": 1.0, "share_on_the_near_atoms": 0.62, "largest_shares": {"C88": 0.21, "C106": 0.13, "C74": 0.11, "C94": 0.07}}, {"eV": 0.52, "spin": "up", "filling": 1.0, "share_on_the_near_atoms": 0.6, "largest_shares": {"C74": 0.22, "C106": 0.11, "C94": 0.09, "C88": 0.07}}, {"eV": 0.54, "spin": "up", "filling": 1.0, "share_on_the_near_atoms": 0.58, "largest_shares": {"C94": 0.21, "C106": 0.13, "C88": 0.1, "C74": 0.05}}, {"eV": 0.8, "spin": "down", "filling": 1.0, "share_on_the_near_atoms": 0.69, "largest_shares": {"C88": 0.15, "C74": 0.14, "C94": 0.14, "C106": 0.13}}, {"eV": 2.81, "spin": "down", "filling": 0.0, "share_on_the_near_atoms": 0.75, "largest_shares": {"C88": 0.29, "C106": 0.13, "C74": 0.12, "C94": 0.05}}, {"eV": 2.83, "spin": "down", "filling": 0.0, "share_on_the_near_atoms": 0.75, "largest_shares": {"C74": 0.24, "C94": 0.2, "C88": 0.08, "C106": 0.07}}, {"eV": 2.85, "spin": "down", "filling": 0.0, "share_on_the_near_atoms": 0.75, "largest_shares": {"C106": 0.25, "C94": 0.19, "C74": 0.09, "C88": 0.07}}], "included_correction_for_periodic_images_eV": 0.08, "near_atoms_angstrom": {"C74": [-0.97, -0.69, -1.64], "C94": [1.92, -0.69, 0.0], "C88": [0.01, 2.04, -0.02], "C106": [-0.96, -0.69, 1.66], "Si55": [0.0, 0.0, -3.03], "Si109": [-0.88, 2.49, 1.51], "Si119": [0.02, 0.0, 3.05], "Si99": [-2.65, -0.01, 1.51], "Si75": [2.65, 0.0, -1.53], "Si107": [2.66, 0.0, 1.52], "Si95": [1.78, 2.5, -0.01], "Si93": [1.75, -2.52, -0.01], "Si67": [-2.66, 0.0, -1.53], "Si77": [-0.89, 2.5, -1.55], "Si73": [-0.89, -2.52, -1.53], "Si105": [-0.9, -2.52, 1.53], "C126": [1.79, -0.63, 3.06]}}, "change of HSE06's formation energy in a cell of twice the area, eV": 0.01, "higher_forms_without_the_electronic_search": {"HSE06": [{"eV_higher": 0.2, "net_spin_moment_mu_B": 1}], "r²SCAN": [{"eV_higher": 0.18, "net_spin_moment_mu_B": 1}, {"eV_higher": 0.98, "net_spin_moment_mu_B": 1, "new_bonds_angstrom": {"C74–C94": 1.58, "Si75–Si93": 2.57, "Si75–Si107": 2.57, "C88–C94": 1.58, "C94–C106": 1.57}, "broken_bonds_angstrom": {"Si75–C94": 3.24, "Si93–C94": 3.45, "C94–Si107": 3.46}}, {"eV_higher": 1.27, "net_spin_moment_mu_B": 1, "new_bonds_angstrom": {"C74–C88": 1.6, "C88–C94": 1.6, "C88–C106": 1.58}, "broken_bonds_angstrom": {"Si77–C88": 3.47, "C88–Si95": 3.45, "C88–Si109": 3.27}}, {"eV_higher": 1.35, "net_spin_moment_mu_B": 3, "new_bonds_angstrom": {"C74–C106": 1.58, "C88–C106": 1.58, "C94–C106": 1.58}, "broken_bonds_angstrom": {"Si99–C106": 3.42, "Si105–C106": 3.44, "C106–Si119": 3.39}}, {"eV_higher": 1.39, "net_spin_moment_mu_B": 3, "new_bonds_angstrom": {"C74–C88": 1.58, "C74–C94": 1.57, "C74–C106": 1.58}, "broken_bonds_angstrom": {"Si55–C74": 3.36, "Si67–C74": 3.43, "Si73–C74": 3.43}}]}}, {"charge": "−2", "formation_energy_eV": {"HSE06": 11.97, "HISS": 12.93, "r²SCAN": 10.63}, "in_HSE06": {"net_spin_moment_mu_B": 2, "atoms": [{"atom": "C74", "bonds_angstrom": {"Si55": 1.778, "Si67": 1.795, "Si73": 1.804}, "bond_angles_degrees": [111.7, 113.0, 113.1], "iao_charge": -1.14, "iao_charge_in_the_clean_stack": -1.06}, {"atom": "C94", "bonds_angstrom": {"Si75": 1.827, "Si107": 1.829, "Si93": 1.837}, "bond_angles_degrees": [114.6, 114.7, 115.1], "iao_charge": -0.86, "iao_charge_in_the_clean_stack": -1.06}, {"atom": "C106", "bonds_angstrom": {"Si119": 1.78, "Si99": 1.797, "Si105": 1.803}, "bond_angles_degrees": [111.2, 113.7, 114.1], "iao_charge": -1.15, "iao_charge_in_the_clean_stack": -1.06}, {"atom": "C88", "bonds_angstrom": {"Si95": 1.828, "Si109": 1.829, "Si77": 1.829}, "bond_angles_degrees": [114.6, 114.8, 115.5], "iao_charge": -0.87, "iao_charge_in_the_clean_stack": -1.07}], "distances_across_the_defect_angstrom": {"C74–C106": 3.28, "C74–C88": 3.31, "C74–C94": 3.32, "C94–C106": 3.32, "C106–C88": 3.35, "C94–C88": 3.39}, "largest_move_of_a_host_atom_angstrom": {"within 5 Å": 0.19, "beyond": 0.06}, "hirshfeld_spins": {"C94": 0.54, "C88": 0.54, "C74": 0.11, "C106": 0.1}, "hyperfine_couplings_MHz": [{"atom": "C94", "isotope": "C-13", "isotropic": 66.4, "principal_values": [36.0, 36.6, 126.5]}, {"atom": "C88", "isotope": "C-13", "isotropic": 66.6, "principal_values": [36.4, 37.1, 126.2]}, {"atom": "C74", "isotope": "C-13", "isotropic": 22.9, "principal_values": [16.8, 17.3, 34.5]}, {"atom": "C106", "isotope": "C-13", "isotropic": 19.6, "principal_values": [14.0, 14.4, 30.6]}], "localised_orbitals": [{"eV": 0.96, "spin": "down", "filling": 1.0, "share_on_the_near_atoms": 0.66, "largest_shares": {"C74": 0.2, "C106": 0.18, "C88": 0.08, "C94": 0.07}}, {"eV": 1.44, "spin": "up", "filling": 1.0, "share_on_the_near_atoms": 0.71, "largest_shares": {"C74": 0.24, "C106": 0.2, "C88": 0.07, "C94": 0.07}}, {"eV": 1.87, "spin": "up", "filling": 1.0, "share_on_the_near_atoms": 0.73, "largest_shares": {"C106": 0.32, "C74": 0.27}}, {"eV": 2.25, "spin": "down", "filling": 1.0, "share_on_the_near_atoms": 0.74, "largest_shares": {"C106": 0.3, "C74": 0.28}}, {"eV": 3.1, "spin": "down", "filling": 0.0, "share_on_the_near_atoms": 0.74, "largest_shares": {"C88": 0.21, "C94": 0.2, "C74": 0.09, "C106": 0.09}}, {"eV": 3.38, "spin": "down", "filling": 0.0, "share_on_the_near_atoms": 0.73, "largest_shares": {"C94": 0.29, "C88": 0.27}}], "included_correction_for_periodic_images_eV": 0.29, "near_atoms_angstrom": {"C74": [-0.93, -0.66, -1.63], "C106": [-0.93, -0.66, 1.65], "C94": [1.96, -0.7, 0.0], "C88": [0.01, 2.08, -0.02], "Si99": [-2.6, -0.03, 1.52], "Si55": [-0.03, -0.02, -3.02], "Si67": [-2.61, -0.02, -1.53], "Si73": [-0.89, -2.46, -1.53], "Si105": [-0.9, -2.46, 1.53], "Si119": [-0.01, -0.02, 3.04], "Si109": [-0.88, 2.49, 1.52], "Si75": [2.65, 0.0, -1.54], "Si107": [2.66, 0.0, 1.53], "Si93": [1.75, -2.52, -0.01], "Si77": [-0.89, 2.49, -1.56], "Si95": [1.79, 2.51, -0.01], "C126": [1.79, -0.64, 3.07]}}, "change of HSE06's formation energy in a cell of twice the area, eV": 0.06, "higher_forms_without_the_electronic_search": {"r²SCAN": [{"eV_higher": 0.6, "net_spin_moment_mu_B": 0}, {"eV_higher": 1.71, "net_spin_moment_mu_B": 0, "new_bonds_angstrom": {"C74–C88": 1.62, "Si77–Si109": 2.49, "C88–C94": 1.62, "C88–C106": 1.59, "Si95–Si109": 2.47}, "broken_bonds_angstrom": {"Si77–C88": 3.38, "C88–Si95": 3.35, "C88–Si109": 3.0}}, {"eV_higher": 1.76, "net_spin_moment_mu_B": 0, "new_bonds_angstrom": {"C74–C94": 1.62, "Si75–Si93": 2.47, "Si75–Si107": 2.47, "C88–C94": 1.64, "C94–C106": 1.64}, "broken_bonds_angstrom": {"Si75–C94": 2.92, "Si93–C94": 3.28, "C94–Si107": 3.3}}]}}, {"charge": "−3", "formation_energy_eV": {"HSE06": 14.83, "HISS": 16.23, "r²SCAN": 13.13}, "in_HSE06": {"net_spin_moment_mu_B": 1, "atoms": [{"atom": "C74", "bonds_angstrom": {"Si55": 1.769, "Si73": 1.781, "Si67": 1.783}, "bond_angles_degrees": [112.8, 112.9, 114.1], "iao_charge": -1.18, "iao_charge_in_the_clean_stack": -1.06}, {"atom": "C94", "bonds_angstrom": {"Si75": 1.823, "Si107": 1.826, "Si93": 1.836}, "bond_angles_degrees": [114.3, 115.4, 115.8], "iao_charge": -0.84, "iao_charge_in_the_clean_stack": -1.06}, {"atom": "C106", "bonds_angstrom": {"Si119": 1.771, "Si105": 1.783, "Si99": 1.786}, "bond_angles_degrees": [112.3, 113.9, 114.8], "iao_charge": -1.18, "iao_charge_in_the_clean_stack": -1.06}, {"atom": "C88", "bonds_angstrom": {"Si95": 1.77, "Si109": 1.783, "Si77": 1.783}, "bond_angles_degrees": [112.4, 113.2, 114.2], "iao_charge": -1.18, "iao_charge_in_the_clean_stack": -1.07}], "distances_across_the_defect_angstrom": {"C74–C106": 3.3, "C74–C88": 3.3, "C106–C88": 3.33, "C94–C88": 3.34, "C74–C94": 3.34, "C94–C106": 3.35}, "largest_move_of_a_host_atom_angstrom": {"within 5 Å": 0.2, "beyond": 0.06}, "hirshfeld_spins": {"C94": 0.56}, "hyperfine_couplings_MHz": [{"atom": "C94", "isotope": "C-13", "isotropic": 132.7, "principal_values": [70.8, 70.8, 256.4]}, {"atom": "Si75", "isotope": "Si-29", "isotropic": 33.1, "principal_values": [31.6, 32.6, 35.0]}, {"atom": "Si107", "isotope": "Si-29", "isotropic": 32.5, "principal_values": [31.2, 32.0, 34.4]}, {"atom": "Si93", "isotope": "Si-29", "isotropic": 31.8, "principal_values": [30.7, 31.0, 33.6]}], "localised_orbitals": [{"eV": 2.51, "spin": "up", "filling": 1.0, "share_on_the_near_atoms": 0.74, "largest_shares": {"C106": 0.33, "C88": 0.25}}, {"eV": 2.51, "spin": "up", "filling": 1.0, "share_on_the_near_atoms": 0.74, "largest_shares": {"C74": 0.37, "C88": 0.15, "C106": 0.07}}, {"eV": 2.6, "spin": "down", "filling": 1.0, "share_on_the_near_atoms": 0.74, "largest_shares": {"C106": 0.29, "C74": 0.29}}, {"eV": 2.62, "spin": "down", "filling": 1.0, "share_on_the_near_atoms": 0.75, "largest_shares": {"C88": 0.38, "C106": 0.11, "C74": 0.1}}, {"eV": 3.73, "spin": "down", "filling": 0.0, "share_on_the_near_atoms": 0.73, "largest_shares": {"C94": 0.49}}], "included_correction_for_periodic_images_eV": 0.68, "near_atoms_angstrom": {"C74": [-0.95, -0.69, -1.64], "C88": [0.03, 2.02, -0.02], "C106": [-0.94, -0.69, 1.66], "C94": [1.97, -0.7, 0.0], "Si109": [-0.84, 2.48, 1.46], "Si55": [-0.03, -0.03, -3.0], "Si99": [-2.59, -0.03, 1.52], "Si67": [-2.6, -0.03, -1.53], "Si119": [-0.02, -0.03, 3.02], "Si77": [-0.85, 2.48, -1.5], "Si73": [-0.9, -2.47, -1.53], "Si95": [1.73, 2.51, -0.01], "Si105": [-0.91, -2.47, 1.54], "Si75": [2.65, 0.01, -1.54], "Si107": [2.66, 0.01, 1.53], "Si93": [1.75, -2.53, -0.01], "C126": [1.79, -0.64, 3.07]}}, "change of HSE06's formation energy in a cell of twice the area, eV": 0.05}, {"charge": "−4", "formation_energy_eV": {"HSE06": 18.16, "HISS": 20.07, "r²SCAN": 16.07}, "in_HSE06": {"net_spin_moment_mu_B": 0, "atoms": [{"atom": "C74", "bonds_angstrom": {"Si55": 1.762, "Si67": 1.77, "Si73": 1.778}, "bond_angles_degrees": [113.9, 114.0, 114.0], "iao_charge": -1.18, "iao_charge_in_the_clean_stack": -1.06}, {"atom": "C94", "bonds_angstrom": {"Si75": 1.767, "Si107": 1.769, "Si93": 1.778}, "bond_angles_degrees": [112.8, 113.8, 114.1], "iao_charge": -1.18, "iao_charge_in_the_clean_stack": -1.06}, {"atom": "C106", "bonds_angstrom": {"Si119": 1.764, "Si99": 1.773, "Si105": 1.779}, "bond_angles_degrees": [113.4, 114.6, 115.1], "iao_charge": -1.19, "iao_charge_in_the_clean_stack": -1.06}, {"atom": "C88", "bonds_angstrom": {"Si77": 1.768, "Si109": 1.769, "Si95": 1.772}, "bond_angles_degrees": [113.3, 113.6, 114.6], "iao_charge": -1.2, "iao_charge_in_the_clean_stack": -1.07}], "distances_across_the_defect_angstrom": {"C74–C94": 3.32, "C74–C88": 3.32, "C94–C88": 3.33, "C74–C106": 3.33, "C94–C106": 3.33, "C106–C88": 3.36}, "largest_move_of_a_host_atom_angstrom": {"within 5 Å": 0.17, "beyond": 0.07}, "localised_orbitals": [{"eV": 1.56, "spin": "both", "filling": 1.0, "share_on_the_near_atoms": 0.64, "largest_shares": {"C74": 0.14, "C88": 0.12, "C106": 0.12, "C94": 0.12}}, {"eV": 2.98, "spin": "both", "filling": 1.0, "share_on_the_near_atoms": 0.74, "largest_shares": {"C74": 0.36, "C106": 0.19}}, {"eV": 3.01, "spin": "both", "filling": 1.0, "share_on_the_near_atoms": 0.74, "largest_shares": {"C106": 0.25, "C94": 0.14, "C88": 0.14, "C74": 0.06}}, {"eV": 3.07, "spin": "both", "filling": 1.0, "share_on_the_near_atoms": 0.74, "largest_shares": {"C88": 0.3, "C94": 0.27}}], "included_correction_for_periodic_images_eV": 1.21, "near_atoms_angstrom": {"C94": [1.92, -0.68, 0.0], "C74": [-0.97, -0.69, -1.65], "C88": [0.01, 2.04, -0.02], "C106": [-0.96, -0.69, 1.67], "Si55": [-0.03, -0.03, -2.98], "Si109": [-0.85, 2.48, 1.46], "Si119": [-0.01, -0.03, 3.0], "Si99": [-2.6, -0.03, 1.52], "Si107": [2.64, -0.03, 1.47], "Si75": [2.64, -0.03, -1.48], "Si67": [-2.61, -0.03, -1.53], "Si95": [1.72, 2.49, -0.01], "Si93": [1.77, -2.46, -0.01], "Si77": [-0.86, 2.49, -1.5], "Si73": [-0.89, -2.46, -1.53], "Si105": [-0.9, -2.46, 1.53], "C126": [1.79, -0.64, 3.06]}}, "change of HSE06's formation energy in a cell of twice the area, eV": 0.04}], "to_add_to_HSE06's_formation_energies_eV": {"with Si from 4H-SiC that is in equilibrium with the element C": -0.55}, "charges_tried_and_not_held": {"r²SCAN": {"+4": "a hole lay in the stack's own filled states, wholly or in part"}}, "agreement_of_the_functionals": {"formation_energies_of_one_sign": "7 of 7"}, "run_times": ["r²SCAN relaxation in our DFT code, 37 runs (246 to 247 atoms): 31 to 456 s each on 16 vCPUs (AMD EPYC, AMD EPYC 9755, Intel Xeon, Intel Xeon Platinum 8488C).", "search of the defect's forms with the learned potential PET-MAD, 2 runs (246 atoms): 384 to 423 s each on 16 vCPUs (AMD EPYC, Intel Xeon).", "r²SCAN single point with a search for lower states in our DFT code, 8 runs (246 to 247 atoms): 78 to 940 s each on 16 vCPUs (AMD EPYC, AMD EPYC 9755, Intel Xeon).", "r²SCAN rough single points on the proposed forms in our DFT code, 6 runs (246 atoms): 18 to 261 s each on 16 vCPUs (AMD EPYC, AMD EPYC 9755, Intel Xeon, Intel Xeon 6975P-C).", "relaxations with a learned potential, and not DFT, 14 runs (246 atoms): 5 to 16 s each on one shared H100.", "HSE06 relaxation in our DFT code, 11 runs (246 to 247 atoms): 183 to 1,830 s each on 16 vCPUs (AMD EPYC, AMD EPYC 9755, Intel Xeon, Intel Xeon 6975P-C).", "HSE06 single point with a search for lower states in our DFT code (247 atoms): 29 s on one H200.", "HSE06 single point with a search for lower states in our DFT code, 19 runs (246 atoms): 616 to 8,185 s each on 16 vCPUs (AMD EPYC, Intel Xeon).", "HISS single point with a search for lower states in our DFT code, 7 runs (246 atoms): 639 to 1,827 s each on 16 vCPUs (AMD EPYC, Intel Xeon).", "HISS single point with a search for lower states in our DFT code (247 atoms): 47 s on one H200.", "TASK single point with a search for lower states in our DFT code, 8 runs (246 to 247 atoms): 69 to 649 s each on 16 vCPUs (AMD EPYC, Intel Xeon, Intel Xeon 6975P-C).", "HSE06 relaxation in our DFT code, 3 runs (493 to 494 atoms): 374 to 796 s each on 32 vCPUs (AMD EPYC, Intel Xeon).", "HSE06 relaxation in our DFT code, 5 runs (493 atoms): 42 to 49 s each on one H100."]}